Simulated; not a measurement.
{"formula": "Rb2Pt(CN)4", "space_group": "Imma", "property": "point defect", "of": {"defect": "N vacancy", "site_is_one_of": [["N", "8g", 0.25, 0.5315, 0.25], ["N", "8i", 0.2206, 0.25, 0.9699]]}, "method": {"name": "r²SCAN supercell at one k-point, searched from several starting structures in PBEsol, corrected for its size, and set against HSE06's band edges", "program": "VASP 6.6.1, with our DFT code for the band edges and the permittivity, and pydefect 0.10.1 for the correction", "known_error": "Seven anion vacancies' levels were 0.6 eV from measured ones on average; formation energies were 0.5 eV off for Schottky and Frenkel pairs, nearly all in halides, and a like calculation of neutral oxygen vacancies was 0.8 eV off."}, "notes": ["Charges from +3 to −1 were calculated, in a supercell of 66 atoms whose images lie 11.2 Å apart. There, at one mean-value k-point, away from Γ, VASP relaxed nine defect structures with PBEsol, and then, with r²SCAN, the best at each charge that the defect held. A relaxation stops, often at its first step in the second functional, once it is predicted to gain under 4 meV more in the first or 8 meV in the second, and that gain is counted. One that runs out of steps may have up to 50 meV left. The size correction (after Kumagai and Oba) uses a static permittivity of 4.6 to 5.6 by axis.", "The band edges are HSE06's, by our DFT code, 3.5 eV apart. Aligned by the mean electrostatic potential, HSE06's valence-band top lies 0.56 eV below r²SCAN's, and its conduction-band bottom 0.33 eV above r²SCAN's, whose gap is 2.60 eV with the supercell's settings. These values leave out spin–orbit coupling, which narrows the ground state's gap by 0.19 eV. Unless it is said below, a deep level stays put while those edges move, so its depth changes by that edge's shift.", "The remaining notes are on the crystal's structure and ground state.", "The gap in r²SCAN is typically 20 to 30% too narrow, by our tests.", "With spin–orbit coupling a gap in r²SCAN is usually too narrow, so it needn't be nearer the real one than the gap without."], "caution": "Some of these results are doubtful; see the notes after them.", "values": {"stable_charges": null, "transition_levels": null, "formation_energy_with_fermi_level_at_valence_band_top_eV": null, "formation_energy_with_fermi_level_in_mid_gap_eV": null}, "structure": {"cell": {"a": 7.435, "b": 11.167, "c": 11.184}, "sites": [["Rb", "4a", 0, 0, 0], ["Rb", "4e", 0, 0.25, 0.7221], ["Pt", "4c", 0.25, 0.25, 0.25], ["C", "8g", 0.25, 0.0727, 0.25], ["C", "8i", 0.2373, 0.25, 0.0733], ["N", "8g", 0.25, 0.5315, 0.25], ["N", "8i", 0.2206, 0.25, 0.9699]], "relaxed_in": "r²SCAN", "starting_structure": "a measured one from the Crystallography Open Database"}, "ground_state": {"method": "r²SCAN", "program": "our DFT code", "energy_above_hull_meV_per_atom": 0, "magnetic_order": "none"}, "notes_on_the_results": {"notes": ["The defect's levels aren't settled, since at a charge of +3 the whole cell rearranged. Started from the same rearrangement, the perfect supercell gains nothing that matters in PBEsol, so the rearrangement is the defect's own, and reaches too far for this cell.", "The study goes on without counting those runs of the defect, so none of the numbers below is settled. That leaves no calculated state at a charge of +3, though one there may be stable. It may lie far lower, so any formation energy below may be far too high, and any charge beyond those that were calculated is a guess. As the Fermi level rises through the gap, the defect's charge goes from +1 to 0. (+1/0) lies 1.40 eV above the valence-band top and 2.08 eV below the conduction-band bottom.", "At a charge of +1, its nearest C (at first 1.16 Å away) moves about 0.1 Å inwards. At a charge of 0, with one unpaired electron and 60% of the atoms' spin on one C, its nearest C (at first 1.16 Å away) moves about 0.1 Å inwards.", "Formation energy, not settled: 4.83 eV with the Fermi level in mid-gap (3.43 eV at the valence-band top and 4.83 eV at the conduction-band bottom), with a chemical potential, counted from the element at 0 K, of −0.09 eV for N, in equilibrium with elemental C, elemental Pt and solid Rb₂CN₂ from the Materials Project. By these energies the crystal can't form from N₂ at 1000 K and 1 bar (−1.03 eV for N), so the growth that needs the least of that gas is taken, whether or not it is the best.", "At a charge of +1 the defect can capture an electron from the conduction-band bottom, which frees 2.08 eV. Its luminescence isn't settled, since its levels aren't, so these numbers are only for information. The atoms then move, by 5.6 amu^½ Å in mass-weighted distance, and give 0.60 eV to phonons, so the emission peaks at 1.48 eV. Of that relaxation, 0.32 eV is the correction for the cell's size, mostly for the ions' polarisation beyond it. The motion and its forces are only those within the cell. By the forces that set off that motion, the phonons' mean energy is 65 meV, and so the Huang–Rhys factor is 9.3. That makes the band 0.47 eV wide at half its height in the cold, and 0.51 eV at 300 K. The two states' parabolas cross 0.90 eV up, which is the classical barrier to capture without light. Any error in HSE06's gap passes into these energies.", "At a charge of +3 at least one starting structure didn't settle, or rearranged the whole cell, and is left out. It didn't settle on every site, so a lower one may have been missed."]}, "run_times": {"this_property": ["Our DFT code, HSE06 single point with band energies (22 atoms, 3×3×3 k-mesh, bands at 1 k-point): 1.8 min on 16 vCPUs (AMD EPYC).", "Our DFT code, r²SCAN single point with band energies (22 atoms, 45 k-points, bands at 4 k-points): 14 s on 4 vCPUs (AMD EPYC).", "Our DFT code, r²SCAN DFPT Γ-point phonons, permittivity and Born charges with their ground state (22 atoms, 32 k-points, further k-points of its own for the field's response): 7 s on one H100 GPU.", "pydefect, finite-size charge corrections, 9 runs: 2 to 4 s each on 4 vCPUs (AMD EPYC), summing to 22 s.", "Its runs, timed or not, include those on the perfect crystal, and any on an element, but not those behind its hull of competing phases."]}}